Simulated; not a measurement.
{"title": "A matched pair for the selective deposition of Cu: Cu(dmap)₂, with SiMe₃(NMe₂) as the inhibitor, on TiN(100) and on SiO₂", "precursor": "Cu(dmap)₂ [bis(1-dimethylamino-2-propoxo)copper]", "inhibitor": "SiMe₃(NMe₂) [(dimethylamino)trimethylsilane]", "co-reactant": "H₂ [hydrogen]", "series": ["Selective deposition: each precursor, after SiMe₃(NMe₂) [(dimethylamino)trimethylsilane], on two surfaces. The first is bare TiN(100), and the second is amorphous SiO₂ with 4.1 OH per nm²"], "method": "Plane-wave PAW DFT, on periodic slabs. Learned potentials quenched any glass and proposed the poses and paths, and r²SCAN+rVV10 refined the lowest, so it gives the structures, bond lengths and charges. The other functionals' energies are single points on those structures, with hybrids only where the slab has a gap. A lower pose or path may exist, and only a few sorts of first reaction were searched. On a layer those were up to three sorts at what is left of the surface, and one attack on the inhibitor.", "known_errors": "Such calculations failed our test of whether they predict a measured selectivity. A kinetic rule, which we fixed beforehand, turned their energies into a call of growth on one surface, on the other, or with no selectivity. It was right for 22 of 50 published cases (44%), where always saying “no selectivity” is right for 25. Of the 25 selective cases it got 6 and had 3 backwards, and it called 9 of the other 25 selective. Where all the functionals agreed it was right for 19 of 38. On 24 further cases it got 11, as does that same guess. This tests the slabs, the energies and that rule together, and says nothing of any one energy's accuracy. The simpler comparisons of rates that are given here weren't tested themselves, and neither they nor the methods' agreement should be read as a forecast of whether or where a film grows. Each surface is one small, ideal patch, which is taken to stay as it is. A rate is that of the most reactive site that was found, however scarce, so a face with few such sites can seem as reactive as one with many. Steps, grain boundaries, dirt, later reactions, the precursor's decomposition in the gas and the growth of nuclei are left out, so a ratio of first steps' rates isn't a film's selectivity. This method's transition states missed our check against measurements: r²SCAN+rVV10 put 18 of 19, mostly of small molecules on silicon and metals, lower against the gas than experiments do, and was off by 0.38 eV on average (76% of their mean size, or 3.7 decades in a rate at 250 °C), and rev-vdW-DF2 by 0.30 eV (59%). A second check judged r²SCAN+rVV10's mean errors by pass marks that we fixed beforehand. Its measurements are mostly of small molecules, and its desorptions mostly of weakly bound ones, near 200 K. The 55 free-energy barriers to desorption from metals were 22% off, mostly too high, which passes, but is no better than guessing one value for all (rev-vdW-DF2 was 30% off, mostly too low, and misses). Without Au and Ag r²SCAN+rVV10's error is 32%, which would miss. The 31 on bare oxides and graphite were 18% off, which passes (rev-vdW-DF2 was 29% off, and misses). The 20 prefactors of desorption were 1.5 decades off, mostly too high, which only just passes, but is no better than guessing one value for all. The 16 free-energy barriers to a first reaction on metals were 26% off, mostly too low, which misses (rev-vdW-DF2 was 26% off, mostly too low, and misses). The 14 free-energy barriers to a layer's decomposition on metals were 51% off, mostly too high, which misses, and is no better than guessing one value for all (rev-vdW-DF2 was 50% off, and misses). The worst was four times too high, in a perfect layer that left its fragments no free site, and 3 more layers gave no value. The 10 chances that a precursor reacts at a collision were 4.2 decades off, too high in 8, which misses, and is no better than guessing one value for all (rev-vdW-DF2 was 4.0 decades off, too high in 8, and misses). About half of those references are our estimates from the dose that saturates a face, whereas the calculation is for its best site. The 12 chances that H₂ or CH₄ reacts at a collision with a metal were 1.6 decades off, too high in 12, which passes (rev-vdW-DF2 was 1.0 decades off, too high in 10, and passes). The 43 full layers' densities were 27% off, which misses. On metals the outcome was right for 42 of 43 molecules that react on heating, and 18 of 27 that leave whole, which misses. Another 5 of its slowest cases hadn't ended. No rate was checked for a precursor of Mo, Ru or Hf, on a native oxide, or for any precursor on a layer. The SiO₂ slab isn't in its lowest form. The values here count from the slab as it was prepared, unless they say otherwise.", "definitions": "Energies are electronic ones, in eV, with no zero-point term. A binding energy, a top and a reaction energy count from the surface and the molecule apart, and are negative where they lie lower. A reaction's top is its highest saddle, or what stands in for one, and its products may lie higher still. Its barrier is that top above the whole molecule's bound state, as it's given. No barrier was searched between that state and the gas or a path's start, so the desorption barrier is taken as the binding's size. A reaction's values are those of the site where its path was followed, and its product may lie lower at another. A table of the fastest reaction's rates takes each method's own fastest at each temperature. But on a layer each reaction's way in from the gas was followed too, and gives the top where it's the harder step. A layer's loss counts from the intact layer, with any co-reactant apart. It's that of one of the better-held molecules, so a weaker one may go sooner, and the last ones later. A method that has no value for it is given r²SCAN+rVV10's in the fates. Those and the uptakes are a freshly dosed layer's, before any co-reactant. A star marks what is bound to the surface, and ·H a molecule or ligand that has taken up a hydrogen.", "rates": {"about": "Rates are by transition-state theory, from each named method's energies on r²SCAN+rVV10's structures, with a value for each temperature. The spread is the range of the methods' logarithms. rev-vdW-DF2 and optB88-vdW are close kin, so their agreement shows little. Gases are ideal, with their translation, rigid rotation, symmetry number and spin. Calculated vibrations are r²SCAN+rVV10's harmonic ones, of the whole molecule and of the surface's light atoms that it engages. A small imaginary one counts as real, and any under 50 cm⁻¹ is raised to that. Estimated vibrations come from a rule of ours, which turns a gas's rigid motions into soft vibrations and is fitted to calculated ones, so their prefactors are only typical ones. On 919 calculated states, most of them outside that fit, it misses the free energy's thermal part by 12% on average (about 13-fold in a rate at 280 °C), and by far more with bulky ligands, so it's shifted to match a like calculated state where there is one. For a bulky precursor that is bonded or reacting on an insulator's layer, that shift instead comes from fits of ours to how tightly its structure is held, made on about 4,000 calculated states. With each face left out in turn, they miss those states' thermal part by 5% on average (about threefold in a rate at 250 °C). They're less sure in the most crowded states, and at a top that is no saddle. Every site is taken to cover 0.2 nm², to match the calculated one, to ignore its neighbours and to trap each molecule that strikes it while it's empty. Desorption follows from that by detailed balance. “At once” marks a constant over kT/h, about 10¹³ s⁻¹, where this theory fails and no spread is given. A reaction's rate is how fast an unreacted site is converted for good, if that were its only reaction. A product can fall back until its by-product leaves, or until a further step uses it up, which is assumed to take a second. Only the time that a site spends unreacted is counted, so a rate can exceed that step's. A layer's group that leaves as a molecule counts as lost only once it's in the gas. An H atom that splits off an arriving molecule on a metal is assumed not to return. The rate includes the wait for a molecule, so it can't exceed the collisions, and methods that all reach that limit may still differ on the barrier. Tunnelling, other conformers and a weakly bound molecule's free gliding are left out, so the spread isn't the whole error. These are single steps on an ideal face, and not rates of growth.", "celsius": [150, 250, 350], "pressures_Pa": {"precursor": 10, "inhibitor": 100, "co-reactant": 100}}, "surfaces": {"TiN(100)": {"is": "bare TiN(100)", "work_function_eV": {"r²SCAN+rVV10": 2.78}}, "SiO₂": {"is": "amorphous SiO₂ with 4.1 OH per nm²", "note": "This is one patch of 1.5 nm² of one glass, whose sites differ from each other and from other patches'. It has strained small rings, and hollows about 5 Å deep.", "slab's_band_edges_from_the_vacuum_eV": {"r²SCAN+rVV10": {"highest_filled": -8.15, "lowest_empty": -1.93}, "HSE06-D3(BJ)": {"highest_filled": -9.09, "lowest_empty": -1.75}}}}, "precursor_on_the_clean_surfaces": {"TiN(100)": {"cell": "1.78 nm², 160 atoms before the gas, 3×3 k-points and 540 eV", "doubts": ["Some of these results are doubtful; see the notes after them."], "whole_molecule": {"held_by": "2 bonds between its O and the face's Ti, 1 bond between its Cu and the face's N and 1 bond between its N and the face's Ti", "shortest_distances_Å": {"its O to the face's Ti": 1.96, "its Cu to the face's N": 1.9, "its N to the face's Ti": 2.45}, "its_most_stretched_bond": "Cu–N, by 134%", "bader_charge_of_the_bound_molecule_e": -0.7, "binding_energy_eV": {"r²SCAN+rVV10": -4.4, "rev-vdW-DF2": -4.01, "optB88-vdW": -4.36, "spread": "0.39 eV (9%)"}, "vibrations": "calculated", "desorption": {"log10_prefactor_per_second_at_250_C": 20.0, "log10_rate_constant_per_second": {"r²SCAN+rVV10": [-31.4, -21.5, -14.9], "rev-vdW-DF2": [-26.8, -17.8, -11.7], "optB88-vdW": [-31.0, -21.2, -14.6], "spread": [4.6, 3.7, 3.2]}}}, "fastest_reaction_by_r²SCAN+rVV10_at_250_C": {"equation": "Cu(dmap)₂ → Cu(dmap)* + dmap*", "doubts": ["Some of these results are doubtful; see the notes after them."], "sort": "scission of its Cu–dmap bond", "lengths_at_its_top_Å": {"Cu–O, parting": 3.34, "Cu–N, parting": 4.81}, "bader_charge_of_the_gas's_atoms_at_its_end_e": -0.81, "barrier_eV": {"r²SCAN+rVV10": 0.78, "rev-vdW-DF2": 0.66, "optB88-vdW": 0.69, "spread": "0.12 eV (15%)"}, "top_eV": {"r²SCAN+rVV10": -3.61, "rev-vdW-DF2": -3.34, "optB88-vdW": -3.67, "spread": "0.33 eV (9%)"}, "reaction_energy_eV": {"r²SCAN+rVV10": -4.11, "rev-vdW-DF2": -3.8, "optB88-vdW": -4.14, "spread": "0.34 eV (8%)"}, "vibrations": "calculated", "log10_prefactor_per_second_at_250_C": 13.0, "notes_on_the_results": {"doubts": ["By r²SCAN+rVV10 at 250 °C its product mostly falls back, so its rate rests on the assumed further step, and would be higher if that is quicker.", "One of its bonds parts where no saddle was located, so its saddle is that of another stage."]}}, "log10_rate_of_the_fastest_reaction_per_site_per_second": {"r²SCAN+rVV10": [-3.0, -2.4, -2.0], "rev-vdW-DF2": [-2.1, -1.6, -1.3], "optB88-vdW": [-2.2, -1.8, -1.4], "spread": [0.9, 0.8, 0.7]}, "other_reactions": [{"equation": "Cu(dmap)₂ → C₁₀H₂₃CuN₂O₂* + H*, by C–H scission, with the H going to the face's N", "r²SCAN+rVV10": {"top_eV": -3.01, "reaction_energy_eV": -3.1}, "notes_on_the_results": {"doubts": ["At 250 °C its product mostly falls back."]}}], "notes_on_the_results": {"doubts": ["The bound molecule has a bond far longer than in the gas (Cu–N, by 134%), so it's only loosely called whole. Its binding, and the barriers that count from it, are those of a molecule that has already opened or partly come apart."]}}, "SiO₂": {"cell": "1.45 nm², 101 atoms before the gas, 1×1 k-points and 540 eV", "whole_molecule": {"held_by": "2 hydrogen bonds between its O and the face's H", "shortest_distances_Å": {"its O to the face's H": 1.37}, "bader_charge_of_the_bound_molecule_e": 0.2, "binding_energy_eV": {"r²SCAN+rVV10": -2.03, "rev-vdW-DF2": -1.91, "optB88-vdW": -2.25, "HSE06-D3(BJ)": -2.11, "ωB97M-V": -2.01, "spread": "0.34 eV (17%)"}, "vibrations": "calculated", "desorption": {"log10_prefactor_per_second_at_250_C": 20.0, "log10_rate_constant_per_second": {"r²SCAN+rVV10": [-3.9, 0.7, 3.8], "rev-vdW-DF2": [-2.4, 1.9, 4.8], "optB88-vdW": [-6.4, -1.4, 2.0], "HSE06-D3(BJ)": [-4.8, -0.1, 3.2], "ωB97M-V": [-3.6, 1.0, 4.0], "spread": [4.0, 3.3, 2.8]}}}, "fastest_reaction_by_r²SCAN+rVV10_at_250_C": {"equation": "O–H* + Cu(dmap)₂ → O–Cu(dmap)* + Hdmap", "sort": "exchange of its dmap with the face's O–H", "reaction_energy_with_the_by_product_in_the_gas_eV": {"r²SCAN+rVV10": -0.61, "rev-vdW-DF2": -0.71, "optB88-vdW": -0.88, "HSE06-D3(BJ)": -0.87, "ωB97M-V": -0.67, "spread": "0.27 eV (44%)"}, "desorption_barrier_of_the_by_product_eV": {"r²SCAN+rVV10": 1.17, "rev-vdW-DF2": 0.89, "optB88-vdW": 1.08, "HSE06-D3(BJ)": 1.02, "ωB97M-V": 1.24, "spread": "0.35 eV (30%)"}, "vibrations": "calculated", "notes_on_the_results": {"doubts": ["Its energy rises all the way to its products, with no transition state."]}}, "log10_rate_of_the_fastest_reaction_per_site_per_second": {"r²SCAN+rVV10": [2.5, 4.1, 4.1], "rev-vdW-DF2": [4.2, 4.1, 4.1], "optB88-vdW": [3.2, 4.1, 4.1], "HSE06-D3(BJ)": [4.1, 4.1, 4.1], "ωB97M-V": [3.4, 4.1, 4.1], "spread": [1.7, 0.0, 0.0]}}}, "inhibitor_on_the_clean_surfaces": {"TiN(100)": {"cell": "1.16 nm², 104 atoms before the gas, 3×3 k-points and 510 eV", "whole_molecule": {"held_by": "1 bond between its N and the face's Ti", "shortest_distances_Å": {"its N to the face's Ti": 2.53}, "its_most_stretched_bond": "Si–N, by 3%", "bader_charge_of_the_bound_molecule_e": -0.07, "binding_energy_eV": {"r²SCAN+rVV10": -1.21, "rev-vdW-DF2": -0.98, "optB88-vdW": -1.16, "spread": "0.23 eV (19%)"}, "vibrations": "calculated", "desorption": {"log10_prefactor_per_second_at_250_C": 19.3, "log10_rate_constant_per_second": {"r²SCAN+rVV10": [6.1, 8.7, 10.4], "rev-vdW-DF2": [8.9, 10.9, 12.2], "optB88-vdW": [6.8, 9.2, 10.8], "spread": [2.8, 2.2, 1.8]}}}, "fastest_reaction_by_r²SCAN+rVV10_at_250_C": {"equation": "SiMe₃(NMe₂) → C₅H₁₄NSi* + H*, by C–H scission, on the face's metal atoms", "doubts": ["Some of these results are doubtful; see the notes after them."], "sort": "scission of one of its C–H bonds on the face's metal atoms", "lengths_at_its_top_Å": {"C–H, parting": 1.67}, "bader_charge_of_the_gas's_atoms_at_its_end_e": -1.1, "barrier_eV": {"r²SCAN+rVV10": 1.55, "rev-vdW-DF2": 1.55, "optB88-vdW": 1.56, "spread": "0.01 eV (1%)"}, "top_eV": {"r²SCAN+rVV10": 0.33, "rev-vdW-DF2": 0.57, "optB88-vdW": 0.41, "spread": "0.24 eV (73%)"}, "vibrations": "calculated", "log10_prefactor_per_second_at_250_C": 12.3, "notes_on_the_results": {"doubts": ["By r²SCAN+rVV10 at 250 °C its H could return within a second, so its rate holds only if that H is carried off."]}}, "log10_rate_of_the_fastest_reaction_per_site_per_second": {"r²SCAN+rVV10": [-4.5, -4.0], "rev-vdW-DF2": [-7.8, -6.7, -5.9], "optB88-vdW": [-5.9, -4.6]}, "other_reactions": [{"equation": "SiMe₃(NMe₂) → C₅H₁₄NSi* + H*, by C–H scission, with the H going to the face's N", "r²SCAN+rVV10": {"top_eV": -0.11}, "notes_on_the_results": {"doubts": ["At 250 °C its product mostly falls back."]}}, {"equation": "SiMe₃(NMe₂) → SiMe₃* + NMe₂*", "r²SCAN+rVV10": {"top_eV": 0.04}, "notes_on_the_results": {"doubts": ["At 250 °C its product mostly falls back."]}}]}, "SiO₂": {"cell": "1.45 nm², 101 atoms before the gas, 1×1 k-points and 540 eV", "whole_molecule": {"held_by": "1 hydrogen bond between its N and the face's H", "shortest_distances_Å": {"its N to the face's H": 1.61}, "its_most_stretched_bond": "Si–N, by 3%", "bader_charge_of_the_bound_molecule_e": 0.12, "binding_energy_eV": {"r²SCAN+rVV10": -1.08, "rev-vdW-DF2": -1.06, "optB88-vdW": -1.3, "HSE06-D3(BJ)": -1.18, "ωB97M-V": -1.06, "spread": "0.24 eV (22%)"}, "vibrations": "calculated", "desorption": {"log10_prefactor_per_second_at_250_C": 18.4, "log10_rate_constant_per_second": {"r²SCAN+rVV10": [6.5, 8.8, 10.3], "rev-vdW-DF2": [6.8, 9.0, 10.5], "optB88-vdW": [4.0, 6.7, 8.6], "HSE06-D3(BJ)": [5.4, 7.9, 9.6], "ωB97M-V": [6.9, 9.1, 10.6], "spread": [2.9, 2.4, 2.0]}}}, "fastest_reaction_by_r²SCAN+rVV10_at_250_C": {"equation": "O–H* + SiMe₃(NMe₂) → O–SiMe₃* + HNMe₂", "doubts": ["Some of these results are doubtful; see the notes after them."], "sort": "exchange of its NMe₂ with the face's O–H", "lengths_at_its_top_Å": {"O–H, parting": 2.16, "H–N, forming": 1.02, "Si–O, forming": 1.93}, "barrier_eV": {"r²SCAN+rVV10": 0.45, "rev-vdW-DF2": 0.48, "optB88-vdW": 0.43, "HSE06-D3(BJ)": 0.54, "ωB97M-V": 0.38, "spread": "0.16 eV (36%)"}, "top_eV": {"r²SCAN+rVV10": -0.64, "rev-vdW-DF2": -0.59, "optB88-vdW": -0.87, "HSE06-D3(BJ)": -0.64, "ωB97M-V": -0.68, "spread": "0.28 eV (44%)"}, "reaction_energy_with_the_by_product_in_the_gas_eV": {"r²SCAN+rVV10": -0.99, "rev-vdW-DF2": -0.92, "optB88-vdW": -1.02, "HSE06-D3(BJ)": -1.01, "ωB97M-V": -1.0, "spread": "0.10 eV (10%)"}, "desorption_barrier_of_the_by_product_eV": {"r²SCAN+rVV10": 0.51, "rev-vdW-DF2": 0.47, "optB88-vdW": 0.66, "HSE06-D3(BJ)": 0.54, "ωB97M-V": 0.54, "spread": "0.19 eV (37%)"}, "vibrations": "calculated", "log10_prefactor_per_second_at_250_C": 12.1, "notes_on_the_results": {"doubts": ["An approximate top stands in for its transition state, so its rate is rough.", "Its top is a saddle that a separate search of ours found, and wasn't converged again here."]}}, "log10_rate_of_the_fastest_reaction_per_site_per_second": {"r²SCAN+rVV10": [4.4, 3.3, 2.6], "rev-vdW-DF2": [3.8, 2.8, 2.2], "optB88-vdW": [5.2, 5.1, 4.4], "HSE06-D3(BJ)": [4.1, 3.3, 2.6], "ωB97M-V": [4.8, 3.7, 2.9], "spread": [1.4, 2.3, 2.2]}}}, "inhibitor_layers": {"TiN(100)": {"form": "a layer of SiC₅H₁₄N from SiMe₃(NMe₂), held by C–Ti and N–Ti bonds (SiMe₃(NMe₂) → SiC₅H₁₄N* + ½ H₂)", "doubts": ["Some of these results are doubtful; see the notes after them."], "molecules_in_the_cell": 4, "molecules_per_nm2": 2.2, "height_Å": 5.5, "bonds_to_the_face": {"C–Ti": {"for_each_molecule": 1.0, "mean_Å": 2.22}, "N–Ti": {"for_each_molecule": 1.0, "mean_Å": 2.41}}, "share_of_the_face_hidden_from_above": 0.92, "widest_opening_from_above_Å": 1.5, "widest_opening_with_one_missing_Å": 5.3, "energy_of_adding_the_first_eV": {"r²SCAN+rVV10": -0.99, "rev-vdW-DF2": -0.67, "optB88-vdW": -0.88, "spread": "0.32 eV (32%)"}, "notes_on_the_results": {"doubts": ["By r²SCAN+rVV10 this form wouldn't be taken up in 100 s at 100 Pa and then stay for a second, between 100 and 300 °C, so the layer may not form.", "The program warned of the cell with 1 molecule (density in vacuum).", "The program warned of the cell with 2 molecules (density in vacuum).", "The program warned of the cell with 3 molecules (density in vacuum).", "The program warned of the cell with 4 molecules (density in vacuum).", "The program warned of the cell with 5 molecules (density in vacuum).", "The program warned of the layer with a hole (density in vacuum)."]}}, "SiO₂": {"form": "a layer of SiC₃H₉ from SiMe₃(NMe₂), held by Si–O bonds, in place of some of the face's H (SiMe₃(NMe₂) + H* → SiC₃H₉* + C₂H₇N)", "molecules_in_the_cell": 4, "molecules_per_nm2": 2.8, "height_Å": 3.1, "bonds_to_the_face": {"Si–O": {"for_each_molecule": 1.0, "mean_Å": 1.67}}, "share_of_the_face_hidden_from_above": 0.79, "widest_opening_from_above_Å": 3.2, "widest_opening_with_one_missing_Å": 5.1, "face's_protons_left_in_the_cell": {"O–H": 2}, "energy_of_adding_the_first_eV": {"r²SCAN+rVV10": -1.06, "rev-vdW-DF2": -0.97, "optB88-vdW": -1.11, "HSE06-D3(BJ)": -1.12, "ωB97M-V": -1.06, "spread": "0.15 eV (14%)"}, "loss_by_heat": {"equation": "C₃H₉OSi* + H* → C₃H₁₀OSi", "doubts": ["Some of these results are doubtful; see the notes after them."], "top_eV": {"r²SCAN+rVV10": 1.49, "rev-vdW-DF2": 1.39, "optB88-vdW": 1.46, "HSE06-D3(BJ)": 1.59, "ωB97M-V": 1.52, "spread": "0.20 eV (13%)"}, "reaction_energy_with_the_by_product_in_the_gas_eV": {"r²SCAN+rVV10": 2.16, "rev-vdW-DF2": 1.95, "optB88-vdW": 2.21, "HSE06-D3(BJ)": 2.31, "ωB97M-V": 2.17, "spread": "0.36 eV (17%)"}, "vibrations": "calculated and estimated", "log10_rate_per_molecule_per_second": {"r²SCAN+rVV10": [-5.6, -1.4, 1.1], "rev-vdW-DF2": [-3.7, -0.4, 1.9], "optB88-vdW": [-6.0, -1.5, 1.2], "HSE06-D3(BJ)": [-7.2, -2.5, 0.2], "ωB97M-V": [-5.7, -1.7, 0.8], "spread": [3.5, 2.1, 1.7]}, "notes_on_the_results": {"doubts": ["Its top has no imaginary vibration among the atoms that were moved, so it's very flat, or needs more of the face to move.", "A path with a saddle 0.28 eV lower was passed over, for its poorer product or its other stages.", "The step C₃H₉OSi* + H* → C₃H₁₀OSi uses up a cell's 2 remaining acidic H, so by itself it can take at most 2 of its 4 molecules, and only thins the layer.", "The layer is crowded, in that its weakest molecule gains 0.4 eV less than a lone one in r²SCAN+rVV10. Any one molecule's loss can relieve that, so a fast loss may only thin the layer."]}}, "loss_by_H₂": {"equation": "C₃H₉Si* + H₂ → C₃H₁₀Si + H*", "doubts": ["Some of these results are doubtful; see the notes after them."], "top_eV": {"r²SCAN+rVV10": 2.46, "rev-vdW-DF2": 2.38, "optB88-vdW": 2.44, "HSE06-D3(BJ)": 2.45, "ωB97M-V": 2.59, "spread": "0.21 eV (9%)"}, "reaction_energy_with_the_by_product_in_the_gas_eV": {"rev-vdW-DF2": 1.13, "optB88-vdW": 1.4, "HSE06-D3(BJ)": 1.21, "ωB97M-V": 1.29}, "vibrations": "calculated", "log10_rate_per_molecule_per_second": {"rev-vdW-DF2": [-24.9, -19.4, -15.7], "optB88-vdW": [-25.6, -20.0, -16.1], "HSE06-D3(BJ)": [-25.7, -16.2], "ωB97M-V": [-27.4, -21.4, -17.4]}, "notes_on_the_results": {"doubts": ["The layer is crowded, in that its weakest molecule gains 0.4 eV less than a lone one in r²SCAN+rVV10. Any one molecule's loss can relieve that, so a fast loss may only thin the layer."]}}}}, "precursor_on_a_full_layer": {"TiN(100)": "It wasn't calculated, since this layer isn't shown to stay at any of these temperatures, by any of the methods.", "SiO₂": {"note": "These take the layer as given, though r²SCAN+rVV10 doesn't show it to stay at 350 °C.", "cell": "1.45 nm², with 149 atoms in the slab and its layer, 1×1 k-points and a cutoff of 540 eV", "doubts": ["Some of these results are doubtful; see the notes after them."], "whole_molecule": {"held_by": "no bond or hydrogen bond, going by distances", "shortest_distances_Å": {"its H to an inhibitor's H": 2.24}, "height_of_its_Cu_above_the_undisturbed_layer's_highest_heavy_atom_Å": 2.0, "bader_charge_of_the_bound_molecule_e": 0.02, "binding_energy_eV": {"r²SCAN+rVV10": -0.7, "rev-vdW-DF2": -0.61, "optB88-vdW": -1.01, "HSE06-D3(BJ)": -0.76, "spread": "0.40 eV (57%)"}, "vibrations": "estimated", "desorption": {"log10_rate_constant_per_second": {"r²SCAN+rVV10": [12.0, "at once", "at once"], "rev-vdW-DF2": ["at once", "at once", "at once"], "optB88-vdW": [8.4, 10.4, 11.8], "HSE06-D3(BJ)": [11.3, 12.8, "at once"]}}}, "fastest_reaction_by_r²SCAN+rVV10_at_250_C": {"equation": "O–H* + Cu(dmap)₂ → O–Cu(dmap)* + Hdmap", "sort": "exchange of its dmap with the face's O–H", "lengths_at_its_top_Å": {"O–H, parting": 1.42, "H–O, forming": 1.08, "Cu–O, forming": 2.33}, "barrier_eV": {"r²SCAN+rVV10": 1.93, "rev-vdW-DF2": 1.96, "optB88-vdW": 1.86, "HSE06-D3(BJ)": 1.96, "spread": "0.10 eV (5%)"}, "top_eV": {"r²SCAN+rVV10": 1.23, "rev-vdW-DF2": 1.35, "optB88-vdW": 0.86, "HSE06-D3(BJ)": 1.2, "spread": "0.49 eV (40%)"}, "reaction_energy_with_the_by_product_in_the_gas_eV": {"r²SCAN+rVV10": 1.6, "rev-vdW-DF2": 1.35, "optB88-vdW": 1.16, "HSE06-D3(BJ)": 1.49, "spread": "0.44 eV (28%)"}, "desorption_barrier_of_the_by_product_eV": {"r²SCAN+rVV10": 0.63, "rev-vdW-DF2": 0.17, "optB88-vdW": 0.51, "HSE06-D3(BJ)": 0.54, "spread": "0.46 eV (73%)"}, "vibrations": "estimated", "log10_prefactor_per_second_at_250_C": 12.2}, "log10_rate_of_the_fastest_reaction_per_site_per_second": {"r²SCAN+rVV10": [-18.6, -15.6, -13.6], "rev-vdW-DF2": [-19.9, -16.7, -14.5], "optB88-vdW": [-14.1, -12.0, -10.5], "HSE06-D3(BJ)": [-18.2, -15.3, -13.3], "spread": [5.8, 4.7, 4.0]}, "other_reactions": [{"equation": "O–[C₃H₉Si]* + Cu(dmap)₂ → O–Cu(dmap)* + [C₃H₉Si]dmap, where the inhibitor's group is in square brackets", "doubts": ["Some of these results are doubtful; see the notes after them."], "r²SCAN+rVV10": {"top_eV": 1.67, "reaction_energy_with_the_by_product_in_the_gas_eV": 0.14}, "notes_on_the_results": {"doubts": ["Its saddle wasn't followed down to the reactants and the products."]}}], "notes_on_the_results": {"doubts": ["The bound precursor comes within 2.9 Å of its periodic image, so its energy includes that contact."]}}}, "precursor_on_a_layer_with_one_molecule_missing": {"TiN(100)": "It wasn't calculated, since this layer isn't shown to stay at any of these temperatures, by any of the methods.", "SiO₂": {"note": "These take the layer as given, though r²SCAN+rVV10 doesn't show it to stay at 350 °C.", "cell": "1.45 nm², with 137 atoms in the slab and its layer, 1×1 k-points and a cutoff of 540 eV", "whole_molecule": {"held_by": "hydrogen bonding of its O to the face's H", "shortest_distances_Å": {"its O to the face's H": 1.41}, "height_of_its_Cu_above_the_undisturbed_layer's_highest_heavy_atom_Å": 1.0, "bader_charge_of_the_bound_molecule_e": 0.1, "binding_energy_eV": {"r²SCAN+rVV10": -1.11, "rev-vdW-DF2": -0.97, "optB88-vdW": -1.43, "HSE06-D3(BJ)": -1.13, "ωB97M-V": -1.25, "spread": "0.46 eV (41%)"}, "vibrations": "estimated", "desorption": {"log10_prefactor_per_second_at_250_C": 19.0, "log10_rate_constant_per_second": {"r²SCAN+rVV10": [7.1, 9.4, 10.9], "rev-vdW-DF2": [8.8, 10.8, 12.1], "optB88-vdW": [3.4, 6.4, 8.4], "HSE06-D3(BJ)": [7.0, 9.3, 10.8], "ωB97M-V": [5.4, 8.0, 9.8], "spread": [5.4, 4.4, 3.7]}}}, "fastest_reaction_by_r²SCAN+rVV10_at_250_C": {"equation": "O–H* + Cu(dmap)₂ → O–Cu(dmap)* + Hdmap", "doubts": ["Some of these results are doubtful; see the notes after them."], "sort": "exchange of its dmap with the face's O–H", "lengths_at_its_top_Å": {"O–H, parting": 1.73, "H–O, forming": 1.0, "Cu–O, forming": 2.1}, "barrier_eV": {"r²SCAN+rVV10": 0.88, "rev-vdW-DF2": 1.05, "optB88-vdW": 0.97, "HSE06-D3(BJ)": 0.95, "ωB97M-V": 0.8, "spread": "0.25 eV (28%)"}, "top_eV": {"r²SCAN+rVV10": -0.23, "rev-vdW-DF2": 0.08, "optB88-vdW": -0.46, "HSE06-D3(BJ)": -0.17, "ωB97M-V": -0.46, "spread": "0.54 eV (235%)"}, "vibrations": "calculated and estimated", "log10_prefactor_per_second_at_250_C": 11.9, "notes_on_the_results": {"doubts": ["Its saddle wasn't followed down to the reactants and the products.", "In DFT its products didn't keep the equation's bonds while they lay together on the surface, so only their energy apart is given."]}}, "log10_rate_of_the_fastest_reaction_per_site_per_second": {"r²SCAN+rVV10": [-1.3, -1.6, -1.9], "rev-vdW-DF2": [-4.9, -4.6, -4.3], "optB88-vdW": [0.5, 0.6, 0.0], "HSE06-D3(BJ)": [-1.9, -2.2, -2.3], "ωB97M-V": [0.9, 0.5, 0.0], "spread": [5.8, 5.2, 4.3]}, "other_reactions": [{"equation": "O–[C₃H₉Si]* + Cu(dmap)₂ → O–Cu(dmap)* + [C₃H₉Si]dmap, where the inhibitor's group is in square brackets", "doubts": ["Some of these results are doubtful; see the notes after them."], "r²SCAN+rVV10": {"top_eV": 0.97}, "notes_on_the_results": {"doubts": ["Its saddle wasn't followed down to the reactants and the products."]}}]}}, "comparison": {"about": "These are calculated steps on ideal slabs, and no forecast of whether or where a film grows, even where the methods agree. A rule that we built on such steps called 22 of 50 published cases of selective deposition rightly (44%), where always saying “no selectivity” gets 25. What follows comes from the same states as the rates above. The precursor's uptake is how often an empty site gains it for at least a second. Where the bound molecule stays that long, every collision is assumed to count, less any that a calculated saddle before that state turns back. Otherwise it's the collisions times the chance of its likeliest reaction that leaves its central atom there. It has a range where a product can fall back or carry that atom off, or where the whole molecule, if it ignored its neighbours, would fill most sites but leaves within a second, as the further step that uses that state up takes a second or no time. Where r²SCAN+rVV10 has a by-product leave within that second, its calculated exit is the further step, and gives no range. By our own criterion the inhibitor stays where a lone molecule takes the layer's form within 100 s at 100 Pa, and then can't return to the gas within a second. A form that loses an H to a metal, or an acidic one to a bare metallic nitride's N or a metal's adsorbed O (whose hop to the metal is assumed), stays instead unless it's over 0.2 eV uphill in free energy, with that H adsorbed or gone as H₂ at 0.1 Pa, and always where we lack the H's energy. The layer is then taken to be complete, unless heat removes one of its molecules, or takes one over the top of a scission on a metal (other than a β hydrogen's), within a second, which may only thin it, and the precursor then has no rate. Nor has it where a form that wouldn't last crosses such a top, or loses one of two fragments other than H, sooner than it returns to the gas. Otherwise, where no form stays the surface is taken to be clean, though a few molecules may still break there, and where only another form does, whose layer wasn't calculated, the precursor has no rate. A layer is full by our own cut-off on what a further molecule gains, and a missing molecule's site is as it was before the inhibitor came. Further bonds, cross-links and reactions of a molecule's leftover ligands are left out, and only a few sorts of loss were searched. A form that has given off a by-product is assumed not to return, though on a hydroxylated oxide it might, by taking a neighbouring OH's proton.", "the_inhibitor's_fate": {"TiN(100)": {"r²SCAN+rVV10": ["reacts too slowly to stay", "reacts too slowly to stay", "reacts too slowly to stay"], "rev-vdW-DF2": ["reacts too slowly to stay", "reacts too slowly to stay", "reacts too slowly to stay"], "optB88-vdW": ["reacts too slowly to stay", "reacts too slowly to stay", "reacts too slowly to stay"]}, "SiO₂": {"r²SCAN+rVV10": ["stays", "stays", "is thinned by heat"], "rev-vdW-DF2": ["stays", "stays", "is thinned by heat"], "optB88-vdW": ["stays", "stays", "is thinned by heat"], "HSE06-D3(BJ)": ["stays", "stays", "is thinned by heat"], "ωB97M-V": ["stays", "stays", "is thinned by heat"]}}, "log10_of_the_precursor's_uptake_on_TiN(100)_over_that_on_SiO₂": {"without the inhibitor": {"r²SCAN+rVV10": [0.0, 0.0, 0.0], "rev-vdW-DF2": [0.0, 0.0, 0.0], "optB88-vdW": [0.0, 0.0, 0.0], "spread": [0.0, 0.0, 0.0]}}, "at_250_C": {"the inhibitor": "By r²SCAN+rVV10, on TiN(100) the inhibitor reacts too slowly to stay, and on SiO₂ it stays. On TiN(100) the inhibitor would react in about 10^4.5 s, so a longer dose or a slightly lower barrier would leave some of it. On SiO₂ the inhibitor's own barrier is rough, as its top is no saddle. On SiO₂ heat removes a better-held molecule of the layer in very roughly 10^1 s (C₃H₉OSi* + H* → C₃H₁₀OSi, +2.2 eV), but that uses up the acidic H, and so only thins it. What that leaves can differ from the calculated gap. On SiO₂ one more molecule would still lower the free energy, by about 0.5 eV. On SiO₂ our full layer is denser than most measured trimethylsilyl layers on silica, so a real one may block far less.", "without the inhibitor": "By r²SCAN+rVV10, on TiN(100) the precursor binds by 4.4 eV and stays, and is assumed to be taken up at every collision, which is an upper limit, as any barrier on its way in is left out. On TiN(100) its bound state already has a bond far longer than in the gas, and so is partly reacted. On SiO₂ the precursor is taken up by reacting (O–H* + Cu(dmap)₂ → O–Cu(dmap)* + Hdmap), at about 10^4 s⁻¹. Its calculated uptake is within tenfold on the two by all 3 methods. It's over 1 s⁻¹ on both by all 3 methods."}}}